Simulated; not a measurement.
{"formula": "Ba2ZrS4", "space_group": "I4/mmm", "property": "relaxed structure and ground state", "method": {"name": "RPBE", "program": "dft", "in_general": "The crystal is relaxed with density functional theory in a plane-wave PAW code, using RPBE, a GGA functional, with spin. DFT starts from a learned potential's guess (PET-MAD or PET-OMat) where that lies near the starting structure, and from the starting structure too where the guess goes far. A few collinear magnetic orders are tried wherever a moment survives, and the relaxation keeps the starting symmetry unless such an order lowers it. All this is at 0 K, for perfectly ordered crystals, without zero-point energy, spin–orbit coupling, a Hubbard U or long-range dispersion forces."}, "structure": {"cell": {"a": 5.047, "c": 15.98}, "sites": [["Ba", "4e", 0, 0, 0.3581], ["Zr", "2a", 0, 0, 0], ["S", "4c", 0, 0.5, 0], ["S", "4e", 0, 0, 0.1628]], "relaxed_in": "RPBE", "starting_structure": "a calculated one from the Materials Project", "before_relaxation": {"space_group": "I4/mmm", "cell": {"a": 4.989, "c": 15.881}, "sites": [["Ba", "4e", 0, 0, 0.3582], ["Zr", "2a", 0, 0, 0], ["S", "4c", 0, 0.5, 0], ["S", "4e", 0, 0, 0.1627]]}}, "values": {"volume_Å3_per_atom": 29.07, "density_g_per_cm3": 4.03, "formation_energy_eV_per_atom": -1.869, "band_gap_eV": 0.71, "least_direct_gap_eV": 0.89, "magnetic_order": "none"}, "notes_on_the_results": {"notes": ["Relaxed Ba₂ZrS₄: space group I4/mmm, 7 atoms in the primitive cell, 29.07 Å³ per atom, 4.03 g/cm³", "Neighbours: Ba has 9 S (1 at 3.12, 4 at 3.39 and 4 at 3.58 Å). Zr has 6 S (4 at 2.52 and 2 at 2.60 Å) [ZrS₆ octahedron]. S1 has 2 Zr at 2.52 Å (180° apart) and 4 Ba at 3.39 Å. S2 has 1 Zr at 2.60 Å and 5 Ba (1 at 3.12 and 4 at 3.58 Å).", "Formation energy: −1.869 eV per atom, from bcc Ba (space group Im-3m), hcp Zr (space group P6_3/mmc) and orthorhombic S₈ (space group Fddd).", "Magnetism: no moments survive from a start with parallel spins.", "Band gap (RPBE): 0.71 eV, indirect, from the zone-boundary point k = (0.5, 0.5, 0) to Γ. The least direct gap is 0.89 eV, at Γ. Here k is in the reciprocal axes of the conventional cell."]}, "run_times": {"this_calculation": ["RPBE single point, 3 runs (7 atoms): from 5 s (75 k-points, spin-polarised) to 8 s (256 k-points) on 4 vCPUs, summing to 18 s.", "RPBE relaxation (7 atoms, 100 k-points, 5 steps): 10 s on 4 vCPUs (AMD EPYC).", "RPBE single point with band energies, 2 runs (7 atoms, 147 k-points): 7 s (bands at 7 k-points) and 11 s (bands at 66 k-points) on 4 vCPUs (Intel Xeon).", "Together these used 3.1 vCPU-minutes."]}}